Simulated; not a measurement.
{"formula": "TlLa5S8", "space_group": "I-4", "property": "effective masses", "method": {"name": "r²SCAN without spin–orbit coupling or phonons, as the bare bands' conductivity masses, averaged over each edge's carriers at 300 K", "program": "The DFT code and BoltzTraP2 26.3.1", "known_error": "In our tests against HSE06 with spin–orbit coupling, r²SCAN's mean masses were 8% off for the electrons of 12 semiconductors and 13% off for the holes of nine, which were mostly too light."}, "notes": ["A carrier's mass is the harmonic mean over directions.", "The distance to the next band is the least at one k-point, among the states within 0.1 eV of the edge.", "A density-of-states mass gives the effective density of states at 300 K, and can lie under the conductivity mass where a band isn't parabolic.", "Coordinates of k are in the reciprocal axes of the conventional cell.", "The remaining notes are on the crystal's structure and ground state.", "The gap in r²SCAN is typically 20 to 30% too narrow, by our tests."], "structure": {"cell": {"a": 8.886, "c": 8.743}, "sites": [["Tl", "2a", 0, 0, 0], ["La", "2c", 0, 0.5, 0.25], ["La", "8g", 0.1346, 0.2525, 0.6299], ["S", "8g", 0.0741, 0.1842, 0.3136], ["S", "8g", 0.0777, 0.3373, 0.9476]], "relaxed_in": "r²SCAN", "starting_structure": "a calculated one from the Materials Project"}, "values": {"electron_mass_mₑ": 1.2, "electron_masses_by_direction_mₑ": {"in the ab plane": 1.1, "along c": 1.3}, "electron_density_of_states_mass_mₑ": 1.0, "effective_density_of_conduction_states_at_300_K_per_cm3": 2.7e+19, "conduction_bottom_at": "Γ", "distance_to_the_next_conduction_band_eV": 0.22, "hole_mass_mₑ": 0.96, "hole_masses_by_direction_mₑ": {"in the ab plane": 0.75, "along c": 2.1}, "hole_density_of_states_mass_mₑ": 1.5, "effective_density_of_valence_states_at_300_K_per_cm3": 4.6e+19, "valence_top_at": "zone-boundary point k = (0.5, 0.5, 0)", "distance_to_the_next_valence_band_eV": 0.76}, "ground_state": {"method": "r²SCAN", "program": "dft", "energy_above_hull_meV_per_atom": 10, "magnetic_order": "none"}, "run_times": {"this_property": ["r²SCAN single point with band energies (14 atoms, 3×3×3 k-mesh, bands at 32 k-points): 26 s on 4 vCPUs (Intel Xeon).", "r²SCAN single point with band energies, 4 runs (14 atoms, 3×3×3 k-mesh): from 38 s (bands at 201 k-points) to 72 s (bands at 259 k-points) on 16 vCPUs (Intel Xeon), summing to 3.8 min.", "BoltzTraP2, band interpolation and Boltzmann transport (14 atoms, 5 bands, 452 irreducible k-points): 4 s on 4 vCPUs (AMD EPYC).", "Together these used 62 vCPU-minutes."]}}